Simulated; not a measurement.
{"formula": "Ca2Fe5B4", "space_group": "Fmmm", "property": "optical response and colour of a metal", "method": {"name": "r²SCAN", "program": "dft", "known_error": "In our tests on 21 metals, its reflectance near 633 nm missed the measured one by 4 percentage points in the median, but by 19 to 28 in copper, TiN and AuAl₂, and in an earlier test by 38 in VN."}, "notes": ["The spectrum is that of independent particles, without local fields or spin–orbit coupling. The free electrons' damping isn't calculated, but taken as 0.1 eV. The transitions between bands are smeared by 0.1 eV, and their lifetimes, which would smooth peaks and dips, are left out.", "A reflectance is a flat surface's at normal incidence, and the colour is that of its mirror reflection in daylight. They and ε are means over polarisations. The film is free-standing and has that mean ε, and the sunlight is AM1.5G. The sphere is far smaller than the wavelength, and a value for a range is a mean over photon energy.", "These are the figures of the magnetic order that is given, and can change much with that order. The plasma energy and colour can be far off if the moments are false.", "The lowest plasmon is taken as the first energy at which ε₁ rises through zero with an ε₂ under 2, or under 5 if that zero is sharp. The strongest peak of energy loss can lie far higher. Over 8 eV ε₁ often grazes zero, so the plasmon can be many eV wide, and another zero could have counted. Its energy hasn't been tested against measurement.", "The remaining notes are on the crystal's structure and ground state.", "r²SCAN puts the magnetic metals Cr, Fe and Co too low in energy beside many of their compounds, so one that has been made can seem unstable, most of all where that element is among its competing phases.", "r²SCAN can give a metal moments that are too large, or that the real one lacks, and can choose the wrong order."], "caution": "The crystal's structure or ground state is in some doubt; see the notes after the results.", "structure": {"cell": {"a": 5.173, "b": 9.545, "c": 10.738}, "sites": [["Ca", "8i", 0, 0, 0.3485], ["Fe", "4a", 0, 0, 0], ["Fe", "8e", 0.25, 0.25, 0], ["Fe", "8f", 0.25, 0.25, 0.25], ["B", "16m", 0, 0.1651, 0.1327]], "relaxed_in": "r²SCAN", "starting_structure": "a calculated one from the Open Quantum Materials Database"}, "values": {"unscreened_plasma_energy_of_free_electrons_eV": 1.89, "least_unscreened_plasma_energy_over_polarisations_eV": 1.58, "polarisation_of_plasmon_and_onset": "along a", "lowest_plasmon_eV": 15.3, "interband_onset_eV": null, "reflectance_percent": {"450 nm": 41, "550 nm": 44, "633 nm": 44, "650 nm": 44}, "permittivity_at_633_nm": {"ε1": 5.6, "ε2": 15}, "interband_ε2": {"0.5 eV": 26, "0.75 eV": 26, "1 eV": 22, "1.25 eV": 23, "1.5 eV": 20, "2 eV": 15, "3 eV": 12, "5 eV": 6.5}, "colour_CIELAB": {"L*": 72, "a*": -1, "b*": 3, "C*": 3}, "sunlight_absorbed_by_an_opaque_piece_percent": 52, "daylight_through_a_10_nm_film_percent": 30, "width_of_hyperbolic_range_eV": 0.0, "absorption_of_a_small_sphere_in_water_um2_per_um3": {"400 to 700 nm": 15, "700 to 1350 nm": 5.4}, "mean_interband_ε2_from_800_to_2500_nm": 23}, "ground_state": {"method": "r²SCAN", "program": "dft", "energy_above_hull_meV_per_atom": 109, "magnetic_order": "ferrimagnetic", "kind_of_order_is_decided_in_this_method": false}, "notes_on_the_results": {"notes": ["The free electrons' plasma energy is 1.89 eV (2.1 along a, 2.0 along b and 1.6 along c). The plasmon is given for light polarised along a, where the crystal conducts best. That polarisation's ε₁ first rises through zero at 0.34 eV, but with an ε₂ of 38 that is too damped to count as a plasmon. The lowest zero that is sharp, or has little loss, is the plasmon at 15.30 eV.", "For light polarised along a, the ε₂ of the transitions between bands is already over 1 at 0.3 eV, the lowest energy that is looked at, so no onset is given. A clear window, in which it stays under 1 just above the plasmon, is looked for only where the plasmon lies under 5 eV.", "At 633 nm, depending on the polarisation, it reflects 47% along a, 40% along b and 45% along c, a contrast of 7 points.", "The absorption of a small sphere of it in water has no strong, clear peak between 0.5 and 5 eV, but rises to 58 μm² per μm³ by 5 eV. The sphere's plasmon needs ε₁ near −3.5 and a small ε₂.", "From 4.19 eV to 5.93 eV, ε₁ is negative for one polarisation and positive for another, and that is the widest of several such stretches. But to count as hyperbolic it has to be larger in size than ε₂ in both, and no such range is 0.05 eV wide. Within that stretch it comes nearest at 4.88 eV, where ε is 0.19 + 7.7i along a, 1.8 + 6.0i along b and −1.6 + 7.3i along c.", "The remaining notes are on the crystal's structure and ground state.", "The magnetic order is undecided, since the lowest states are too close to rank with confidence."]}, "run_times": {"this_property": ["r²SCAN single point with independent-particle optics (11 atoms, 768 k-points, 384-point k-mesh for the optics, 138 bands, k·p interpolation between the k-points, spin-polarised): 2.5 min on 16 vCPUs (Intel Xeon)."]}}